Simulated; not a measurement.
{"formula": "Sr4Cu2O7", "space_group": "P2_1/c", "property": "point defect", "of": {"defect": "interstitial Cu"}, "method": {"name": "r²SCAN supercell at one k-point, searched from several starting structures in PBEsol, relaxed in VASP, given its energies by single points in our DFT code, corrected for its size, and set against HSE06's band edges", "program": "VASP 6.6.1 for the supercells' structures, with our DFT code for their energies, our DFT code for the band edges and the permittivity, and pydefect 0.10.1 for the correction", "known_error": "This sort of defect wasn't checked systematically, but donors' levels deeper than 0.1 eV were 0.4 eV from measured ones on average, and anion vacancies' 0.6 eV; formation energies were 0.5 eV off for Schottky and Frenkel pairs, nearly all in halides, and a like calculation of neutral oxygen vacancies was 0.8 eV off. All those tests but the oxygen vacancies' had VASP's energies for the supercells, and not our DFT code's. The cells weren't relaxed again in our DFT code, which would usually change the energies only slightly. A capture's relaxation and emission peak are more sensitive to that."}, "notes": ["Charges from +3 to −1 were calculated, in a supercell of 104 atoms whose images lie 10.9 Å apart. There, at one mean-value k-point, away from Γ, VASP relaxed 13 defect structures with PBEsol, and then, with r²SCAN, the best at each charge that the defect held. A relaxation stops, often at its first step in the second functional, once it is predicted to gain under 4 meV more in the first or 8 meV in the second, and that gain is counted. One that runs out of steps may have up to 50 meV left. The size correction (after Kumagai and Oba) uses a static permittivity of 11.6 to 16.5 by axis.", "The remaining notes are on the crystal's structure and ground state.", "In our tests on oxides and fluorides of Cu or Ag that is beyond divalent, the gap in r²SCAN was typically 45 to 65% narrower than HSE06's, which may itself be too wide."], "caution": "Some of these results are doubtful; see the notes after them.", "structure": {"cell": {"a": 6.711, "b": 5.449, "c": 10.74, "beta": 113.7}, "sites": [["Sr", "4e", 0.2876, 0.2247, 0.2051], ["Sr", "4e", 0.2876, 0.7339, 0.4397], ["Cu", "4e", 0.0006, 0.2437, 0.3831], ["O", "2a", 0, 0, 0], ["O", "4e", 0.0007, 0.5066, 0.7749], ["O", "4e", 0.3081, 0.7277, 0.1892], ["O", "4e", 0.3092, 0.2361, 0.4646]], "relaxed_in": "r²SCAN", "starting_structure": "a calculated one from the Materials Project"}, "values": {"host_band_gap_eV": 2.17, "stable_charges": [3, 1, 0], "further_charges_may_be_stable": true, "transition_levels": [{"charges": "+3/+1", "above_valence_band_eV": 0.27, "below_conduction_band_eV": 1.9}, {"charges": "+1/0", "above_valence_band_eV": null, "below_conduction_band_eV": null}], "formation_energy_with_fermi_level_at_valence_band_top_eV": {"+3": 0.33, "+2": 0.82, "+1": 0.88, "0": null}, "formation_energy_with_fermi_level_in_mid_gap_eV": 1.97, "growth_for_these_energies": {"chemical_potentials_from_elements_at_0_K_eV": {"Cu": -0.94}, "in_equilibrium_with": ["solid SrCu₂O₄ (structure by analogy)", "solid Sr₂CuO₃ from the Materials Project"]}, "opposite_growth": {"chemical_potentials_from_elements_at_0_K_eV": {"Cu": -1.24}, "in_equilibrium_with": ["solid Sr₂CuO₃ from the Materials Project", "solid SrO from the Materials Project"], "adds_to_formation_energy_eV": 0.3}, "capture_of_a_carrier": {"charge_before": 3, "captures": "electron", "zero_phonon_line_eV": 1.69, "relaxation_energy_eV": null, "mean_phonon_energy_meV": null, "huang_rhys_factor": null, "classical_barrier_to_nonradiative_capture_eV": null, "emission_peak_if_radiative_eV": null, "emission_width_at_300_K_eV": null}}, "ground_state": {"method": "r²SCAN", "program": "our DFT code", "energy_above_hull_meV_per_atom": 0, "magnetic_order": "none"}, "notes_on_the_results": {"notes": ["Aligned by the mean electrostatic potential, HSE06's valence-band top lies 0.77 eV below r²SCAN's, and its conduction-band bottom 0.35 eV above r²SCAN's, whose gap is 1.05 eV with the supercell's settings. Unless it is said below, a deep level stays put while those edges move, so its depth changes by that edge's shift.", "The formation energies and levels are from single points in our DFT code with r²SCAN, at the same k-point, on the structures that VASP relaxed: the perfect cell's and the defect's at charges of +3, +2 and +1. The elements' energies are our DFT code's too, as the chemical potentials are. The structures, the spins, the orbitals that decide which states count, the band masses and the relaxation that follows a capture are VASP's. So are r²SCAN's own gap and band edges above.", "The level (+3/+1) takes more than one electron at once (negative U), and there the charge +2 lies 0.21 eV higher. The level (+1/0) isn't settled: at a charge of 0, its electron might trap itself in so polar a crystal, and no distortion that would trap it was calculated. It isn't known whether the defect can turn negative.", "At a charge of +3, it has 4 O at 1.85 Å, and one O atom has moved 1.0 Å towards it. At a charge of +1, it has 2 O at 1.80 Å.", "By these energies the crystal can't form from O₂ at 1000 K and 1 bar (−1.10 eV for O), so the growth that needs the least of that gas is taken, whether or not it is the best. From its element at 0 K, whatever else that would form, it costs 0.94 eV less.", "At a charge of +3 the defect can capture an electron from the conduction-band bottom, which frees 1.69 eV. The energy that the atoms then give to phonons is uncertain, since before they move the captured carrier may lie partly in a band, so it isn't given, and nor is what follows from it. Any error in HSE06's gap passes into these energies. This capture is at the level (+3/+2), 0.49 eV above the valence-band top and 1.69 eV below the conduction-band bottom. That isn't among the levels above, since the state at a charge of +2 misses being stable by 0.21 eV where it comes nearest. In that state, with one unpaired electron and 47% of the atoms' spin on one Cu, it has 4 O at 1.91 to 2.18 Å. Transitions within Cu's own d or f shells weren't calculated.", "Where Cu has a partly filled d or f shell, its levels are less sure, since r²SCAN misplaces such a shell. That near the valence-band top, and at so high a charge, (+3/+1) may not lie in the gap at all, given the error of the correction for the cell's size.", "These further numbers aren't settled. With a calculated band mass of 2.7 free-electron masses, a hydrogen-like model would bind the electron at a charge of 0 by roughly 0.18 eV, though it doesn't hold for so tight an orbit.", "These numbers aren't settled, and are only for information. With the Fermi level at the valence-band top, the formation energy came out at 2.88 eV or less at a charge of 0. A bound isn't a run's energy, but that of the next charge with a weakly bound carrier added.", "The level (+3/+1) lies inside r²SCAN's own valence band, and would leave the gap if it moved with that edge to HSE06's. Each charge's spin was chosen at a k-point that splits degenerate levels, and in PBEsol unless another came close there, so a higher one may be the true one. Only its likeliest places were calculated, so a lower one may have been missed. Only the nearest neighbours are listed, so longer bonds may be left out."]}, "run_times": {"this_property": ["Our DFT code, r²SCAN single point (26 atoms, 36 k-points): 17 s on 4 vCPUs (AMD EPYC).", "Our DFT code, HSE06 single point with band energies (26 atoms, 50 k-points, bands at 5 k-points): 6.5 min on 16 vCPUs (AMD EPYC).", "Our DFT code, r²SCAN single point with band energies (26 atoms, 64 k-points, bands at 4 k-points): 11 s on 16 vCPUs (Intel Xeon).", "Our DFT code, r²SCAN DFPT Γ-point phonons, permittivity and Born charges with their ground state (26 atoms, 72 k-points, further k-points of its own for the field's response): 2.9 min on 16 vCPUs (AMD EPYC).", "pydefect, finite-size charge corrections, 17 runs: 2 to 8 s each on 4 vCPUs (AMD EPYC), summing to 60 s.", "Our DFT code, r²SCAN single point, 4 runs (1 k-point): from 43 s (105 atoms, charged cell) to 3.6 min (105 atoms, spin-polarised, charged cell) on 4 vCPUs (Intel Xeon), summing to 8.2 min.", "Its runs, timed or not, include those on the perfect crystal, and any on an element, but not those behind its hull of competing phases."]}}